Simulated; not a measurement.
{"formula": "HgSn3SbP", "space_group": "P2_1/m", "property": "surface energy and work function", "of": {"face": "(1 0 0)", "termination": "Hg, with Sn at 1.48 Å and SnSb at 2.87 Å beneath it as cut"}, "method": {"name": "r²SCAN+rVV10 on a slab", "program": "dft", "known_error": "In our r²SCAN tests, work functions were 0.2 eV too low on average and up to 0.7 (37 faces of 16 crystals), and five elements' mean surface energies within 21% of measurement; compounds' are untested."}, "notes": ["The surface stress is rough: in our test on one face of a metal, it went from 0.8 to 1.9 N/m with the mesh and the thickness.", "The cut isn't flat, but goes round some atoms.", "The cut breaks 17.3 Hg–Sn (3.18 to 3.25 Å) and 4.3 Sn–Sb (3.19 Å) bonds per nm², for the two new faces together.", "The slab is bare and stoichiometric. A learned potential (PET-OMat) chose its cut and starting positions, from which r²SCAN+rVV10 relaxed it. A reconstruction may have been missed, and no other thickness was tried.", "The values leave out spin–orbit coupling."], "structure": {"cell": {"a": 7.206, "b": 4.022, "c": 11.468, "beta": 102.54}, "sites": [["Hg", "2e", 0.1435, 0.25, 0.179], ["Sn", "2e", 0.0674, 0.25, 0.6812], ["Sn", "2e", 0.546, 0.25, 0.6796], ["Sn", "2e", 0.7359, 0.25, 0.0147], ["Sb", "2e", 0.7364, 0.25, 0.4455], ["P", "2e", 0.3799, 0.25, 0.8709]], "relaxed_in": "r²SCAN+rVV10", "starting_structure": "a calculated one from the Alexandria database", "slab": {"atoms": 24, "thickness_A": 14.1, "surface_cell": {"a": 4.02, "b": 11.47, "gamma": 90.0}}}, "values": {"surface_energy_J_per_m2": 0.52, "work_function_eV": 3.94, "tensile_surface_stress_averaged_over_directions_N_per_m": -0.1, "outer_atoms_move_out_from_slab_middle_A": {"Hg": -0.11}}, "ground_state": {"method": "r²SCAN+rVV10", "program": "dft", "energy_above_hull_meV_per_atom": 83, "magnetic_order": "none"}, "notes_on_the_results": {"notes": ["Another cut of this face gives 0.45 J/m²."]}, "run_times": {"this_property": ["The learned potential PET-OMat, first guess at the structure, which DFT may not use (12 atoms): 9 s on 4 vCPUs (AMD EPYC).", "The learned potential PET-OMat, screening and relaxations of candidate slabs, 3 runs (at most 112 atoms): from 51 s (1 face) to 4.6 min (13 faces) on 16 vCPUs (AMD EPYC), summing to 6.4 min.", "r²SCAN+rVV10 relaxation in a fixed cell (12 atoms, 45 k-points, cell with vacuum, 5 steps): 27 s on 4 vCPUs (AMD EPYC).", "r²SCAN+rVV10 single point, 4 runs (12 atoms): from 55 s (112 k-points, cell with vacuum) to 72 s (700 k-points) on 4 vCPUs, summing to 4.2 min.", "r²SCAN+rVV10 relaxation in a fixed cell, 4 runs (24 atoms, cell with vacuum): from 50 s (27 k-points, 7 steps) to 83 s (36 k-points, 8 steps) on 16 vCPUs (AMD EPYC), summing to 4.5 min.", "r²SCAN+rVV10 single point, 4 runs (24 atoms, 70 k-points, cell with vacuum): 22 to 47 s each on 16 vCPUs (AMD EPYC), summing to 2.4 min.", "Together these used 3.9 vCPU-hours.", "These runs were for 5 cuts of its faces together."]}}